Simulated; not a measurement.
{"formula": "MnS6Br2", "space_group": "C2/m", "property": "refractive index and optical absorption", "method": {"name": "r²SCAN+rVV10 by independent particles, moved to HSE06's gap, without excitons, local fields, phonons or spin–orbit coupling", "program": "dft", "known_error": "We have no test on magnets, and in our tests on 54 other crystals with direct gaps over 1.2 eV, it missed the refractive index measured below the gap by 3% on average."}, "notes": ["In a magnet one shift for all transitions is crude, and those within an ion's own shell, which colour many such crystals, are missing. Local fields would lower the index and the absorption most for light polarised perpendicular to its layers. In our tests on four layered semiconductors, that index less the one within the layers was 0.2 to 0.6 too high, so a large birefringence may be half the real one, and a small one many times too small or of the wrong sign.", "The onsets share the error of HSE06's gap. We have no test on such magnets, and in our tests on 44 magnetic insulators of 3d metals HSE06 missed the measured gap by 0.7 eV on average.", "The remaining notes are on the crystal's structure and ground state.", "Without a U, the gap in r²SCAN+rVV10 of a compound with moments on an open d shell can be several times too narrow.", "r²SCAN+rVV10 can choose the wrong magnetic order, or give one to a crystal that really has none."], "values": {"refractive_index_at_long_wavelengths": 2.28, "electronic_permittivity": 5.22, "refractive_index_at_589_nm": 2.41, "refractive_index_at_589_nm_by_polarisation": {"nearly perpendicular to the ab plane": 2.18, "at 4° from a": 2.48, "along b": 2.55}, "birefringence_at_long_wavelengths": 0.312, "birefringence_at_589_nm": 0.371, "abbe_number": 13, "onset_of_direct_absorption_at_1_per_μm_eV": 3.07, "onset_above_band_gap_eV": 0.25, "onset_of_direct_absorption_at_10_per_μm_eV": 3.23, "direct_absorption_at_589_nm_per_μm": 0, "efficiency_of_an_ideal_solar_cell_0.5_μm_thick_by_direct_absorption_percent": 3.5}, "structure": {"cell": {"a": 8.624, "b": 12.737, "c": 3.919, "beta": 93.05}, "sites": [["Mn", "2a", 0, 0, 0], ["S", "4i", 0.2981, 0, 0.133], ["S", "8j", 0.1121, 0.3692, 0.1071], ["Br", "4h", 0, 0.1413, 0.5]], "relaxed_in": "r²SCAN+rVV10", "starting_structure": "a calculated one from the Alexandria database"}, "ground_state": {"method": "r²SCAN+rVV10", "program": "dft", "energy_above_hull_meV_per_atom": 46, "magnetic_order": "antiferromagnetic"}, "notes_on_the_results": {"notes": ["Every transition is moved up by 0.87 eV, which makes the least direct gap 3.00 eV, as in HSE06. The band gap in HSE06 is 2.82 eV, and without phonons nothing is absorbed between the two.", "The transition across r²SCAN+rVV10's least direct gap is forbidden or nearly so: its Kane energy 2|p|²/m is under 0.01 eV. The first transition at that point whose mean Kane energy is 1 eV or more lies 1.97 eV higher.", "Some polarisation reaches 1 per μm at 3.05 eV, and at 3.16 eV all of them do, a spread of 0.11 eV. The first polarisation lies at 12° from c and the last at 15° from a, 90° apart.", "Up to 10 eV, the mean ε₂, smoothed by 0.1 eV, has peaks of 1.9 at 3.4 eV and 7.8 at 5.4 eV.", "Sunlight (AM1.5G) offers 2.9 mA/cm² above the band gap of 2.82 eV, of which a film 500 nm thick on a mirror, with no reflection at its front, absorbs 1.5 by direct transitions. With only the radiative loss of a perfect absorber with that gap, a film's efficiency would be 3.5%."]}, "run_times": {"this_property": ["HSE06 single point with band energies (18 atoms, 3×3×3 k-mesh, bands at 7 k-points, spin-polarised): 61 s on 16 vCPUs (Intel Xeon).", "r²SCAN+rVV10 single point with independent-particle optics (18 atoms, 100 k-points, 155 bands, k·p interpolation between the k-points, spin-polarised): 1.7 min on 16 vCPUs (Intel Xeon).", "r²SCAN+rVV10 single point with independent-particle optics (18 atoms, 100 k-points, 1 k-point for the optics, 41 empty bands, spin-polarised): 45 s on 16 vCPUs (Intel Xeon).", "Together these used 55 vCPU-minutes."]}}